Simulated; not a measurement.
{"formula": "Hf4AuPN2", "space_group": "P-6m2", "property": "Bader charges", "method": {"name": "r²SCAN, with Bader's analysis of the density", "program": "our DFT code", "known_error": "In our tests on over 100 crystals, our DFT code's and VASP's mean charges of an element differed by 0.01 e in the median, and by about 0.3 e at most, in perchlorates, where our DFT code's match a calculation with all the electrons."}, "notes": ["A Bader charge is not an oxidation state: in a salt it's usually smaller, and in an alloy it also counts how the atoms share the space.", "Our own script averages the atoms' charges, and gives any maximum of the density on a bond between two like atoms of a non-metal or metalloid to those atoms.", "Electrons between the atoms, as in an electride, count as an atom's unless the density has a maximum there.", "The values leave out spin–orbit coupling."], "values": {"mean_charges_e": {"Hf": 1.81, "Au": -1.56, "P": -1.65, "N": -2.01}, "mean_basin_volumes_Å3": {"Hf": 12.6, "Au": 26.1, "P": 20.2, "N": 12.5}}, "structure": {"cell": {"a": 3.307, "c": 12.849}, "sites": [["Hf", "2g", 0, 0, 0.3629], ["Hf", "2h", "1/3", "2/3", 0.1707], ["Au", "1a", 0, 0, 0], ["P", "1d", "1/3", "2/3", 0.5], ["N", "2i", "2/3", "1/3", 0.2639]], "relaxed_in": "r²SCAN", "starting_structure": "a calculated one from the Open Quantum Materials Database"}, "ground_state": {"method": "r²SCAN", "program": "our DFT code", "energy_above_hull_meV_per_atom": 111, "magnetic_order": "none"}, "run_times": {"this_property": ["Our DFT code, r²SCAN single point with Bader charges (8 atoms, 900 k-points): 28 s on 4 vCPUs (AMD EPYC)."]}}